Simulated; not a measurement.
{"formula": "MgNi4O8", "space_group": "R-3m", "property": "altermagnetism and spin splitting", "method": {"name": "r²SCAN+U (U = 2.4 eV on Ni)", "program": "dft", "known_error": "Its classing of a given order agreed with a second analysis for all 137 antiferromagnets in our tests, so it is as sure as the calculated order and structure."}, "notes": ["The remaining notes are on the crystal's structure and ground state.", "In our tests on oxides of divalent Mn or Ni, the gap in r²SCAN with a U was mostly too narrow, by up to 1.8 eV.", "r²SCAN+U can choose the wrong magnetic order, or give one to a crystal that really has none."], "values": {"is_altermagnet": false, "largest_spin_moment_within_a_sphere_μB": 1.71}, "structure": {"cell": {"a": 5.657, "c": 14.46}, "sites": [["Mg", "3a", 0, 0, 0], ["Ni", "3b", 0, 0, 0.5], ["Ni", "9e", 0.5, 0, 0], ["O", "6c", 0, 0, 0.2679], ["O", "18h", 0.1535, 0.8465, 0.5972]], "relaxed_in": "r²SCAN+U (U = 2.4 eV on Ni)", "starting_structure": "a calculated one from the Materials Project"}, "ground_state": {"method": "r²SCAN+U", "program": "dft", "energy_above_hull_meV_per_atom": 57, "magnetic_order": "antiferromagnetic"}, "notes_on_the_results": {"notes": ["In the calculated order, spins are parallel out to 5.66 Å, and opposed in all of the Ni1–Ni1 pairs at 5.82 Å and in all at 8.12 Å. An element's sites are numbered as they come in the structure. The real crystal's pattern can be another.", "It isn't an altermagnet, since a translation takes one spin's atoms to the other's, which makes the two spins' bands the same at every k-point. None of the orders that were searched is one."]}}